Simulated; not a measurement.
{"formula": "BiS2", "space_group": "P2_1", "property": "Seebeck coefficient against doping and temperature", "of": {"carriers": "holes"}, "method": {"name": "Boltzmann equation at a constant relaxation time, on HSE06's bands with spin–orbit coupling, as our own script fitted them to its levels and r²SCAN's", "program": "The DFT code and BoltzTraP2 26.3.1", "known_error": "In our tests on 16 doped crystals with gaps under 1 eV in r²SCAN, it missed 66 measured coefficients by 20 μV/K in the median, and nine in ten by under 70. Our checks add no k-points between the lines that a note describes, so a value can occasionally be off by several times what they show, above all where many bands cross near an edge, as in a supercell."}, "notes": ["Each mass is that of one parabolic band with as many holes and the same conductivity or Seebeck coefficient. Those are of the holes alone, and count the undoped crystal's own among them.", "The values without an axis are for grains of all orientations side by side. In so low a symmetry the axes are the conductivity's principal ones, which are found anew at each doping and temperature.", "While one sign of carrier conducts, the coefficient depends on how the relaxation time changes with energy, and not on its length. The second set of values has scattering in proportion to the density of states, which in doped crystals missed measurements by more, nearly always falling short, and sometimes had the wrong sign.", "The highest power factor is sought among the dopings of 10¹⁷ to 10²¹ per cm³ that give the coefficient the carriers' own sign, and leave the Fermi level within 0.5 eV of the gap.", "Doping only moves the Fermi level in the static crystal's bands, which is crude at 10²¹ per cm³. Phonon drag and polarons are left out, and whether the crystal can be so doped or so heated isn't calculated.", "The remaining notes are on the crystal's structure and ground state.", "Without spin–orbit coupling, the gap in r²SCAN+rVV10 of a compound of Pb, Bi or Po can be far wider than the real one, as it is in PbTe and Bi₂Te₃.", "With spin–orbit coupling a gap in r²SCAN+rVV10 is usually too narrow, so it needn't be nearer the real one than the gap without."], "caution": "Some of these results are doubtful; see the notes after them.", "values": {"net_doping_per_cm3": [1e+18, 1e+19, 1e+20, 1e+21], "seebeck_coefficient_microvolt_per_K": {"300 K": [568, 374, 202, 67], "600 K": [683, 485, 291, 116], "900 K": [512, 532, 338, 149]}, "seebeck_coefficient_with_scattering_by_density_of_states_microvolt_per_K": {"300 K": [446, 254, 104, 22], "600 K": [581, 385, 199, 55], "900 K": [-154, 432, 260, 88]}, "seebeck_coefficient_by_axis_microvolt_per_K": {"best conducting": {"300 K": [549, 355, 185, 58], "600 K": [665, 467, 274, 141], "900 K": [479, 517, 323, 172]}, "second": {"300 K": [578, 383, 205, 83], "600 K": [677, 479, 284, 101], "900 K": [467, 557, 364, 138]}, "third": {"300 K": [592, 398, 226, 60], "600 K": [713, 515, 320, 102], "900 K": [615, 521, 325, 132]}}, "conductivity_over_relaxation_time_1e18_per_ohm_m_s": {"300 K": [0.039, 0.39, 3.8, 30], "600 K": [0.032, 0.32, 3.1, 25], "900 K": [0.031, 0.24, 2.4, 20]}, "conductivity_over_relaxation_time_by_axis_1e18_per_ohm_m_s": {"best conducting": {"300 K": [0.054, 0.53, 4.8, 33], "600 K": [0.037, 0.37, 3.6, 26], "900 K": [0.034, 0.27, 2.6, 23]}, "second": {"300 K": [0.036, 0.36, 3.6, 30], "600 K": [0.03, 0.3, 2.9, 26], "900 K": [0.033, 0.25, 2.5, 20]}, "third": {"300 K": [0.028, 0.28, 2.8, 28], "600 K": [0.028, 0.28, 2.8, 22], "900 K": [0.025, 0.22, 2.1, 17]}}, "undoped_seebeck_coefficient_microvolt_per_K": {"600 K": -234, "900 K": -206}, "undoped_seebeck_coefficient_with_scattering_by_density_of_states_microvolt_per_K": {"600 K": -755, "900 K": -517}, "undoped_seebeck_coefficient_by_axis_microvolt_per_K": {"best conducting": {"600 K": -295, "900 K": -311}, "second": {"600 K": -386, "900 K": -240}, "third": {"600 K": 183, "900 K": 114}}, "undoped_conductivity_over_relaxation_time_1e18_per_ohm_m_s": {"600 K": 0.00053, "900 K": 0.023}, "undoped_conductivity_over_relaxation_time_by_axis_1e18_per_ohm_m_s": {"best conducting": {"600 K": 0.00067, "900 K": 0.029}, "second": {"600 K": 0.00059, "900 K": 0.028}, "third": {"600 K": 0.00032, "900 K": 0.013}}, "undoped_carriers_of_each_sign_per_cm3": {"600 K": 5700000000000000.0, "900 K": 2.9e+17}, "fermi_level_below_the_valence_band_top_eV": {"300 K": [-0.09, -0.03, 0.04, 0.17], "600 K": [-0.26, -0.14, -0.02, 0.14], "900 K": [-0.46, -0.29, -0.11, 0.1]}, "conductivity_mass_in_electron_masses": {"300 K": [0.72, 0.72, 0.75, 0.93], "600 K": [0.89, 0.89, 0.92, 1.1], "900 K": [1.2, 1.2, 1.2, 1.4]}, "seebeck_mass_in_electron_masses": {"300 K": [1.8, 1.8, 2.1, 2.3], "600 K": [2.2, 2.2, 2.2, 2.1], "900 K": [2.1, 2.1, 2.1, 2.0]}, "highest_power_factor_over_relaxation_time_1e10_W_per_m_K2_s": {"300 K": 19, "600 K": 38, "900 K": 47}, "doping_at_that_power_factor_per_cm3": {"300 K": 4e+20, "600 K": 5e+20, "900 K": 7e+20}, "seebeck_coefficient_at_that_power_factor_microvolt_per_K": {"300 K": 124, "600 K": 168, "900 K": 182}, "gap_of_these_bands_eV": 0.96}, "structure": {"cell": {"a": 4.028, "b": 10.156, "c": 7.313, "beta": 106.03}, "sites": [["Bi", "2a", 0.0583, 0, 0.1192], ["Bi", "2a", 0.2796, 0.7647, 0.5584], ["S", "2a", 0.0838, 0.2538, 0.1693], ["S", "2a", 0.2958, 0.509, 0.591], ["S", "2a", 0.37, 0.2277, 0.7403], ["S", "2a", 0.4186, 0.0368, 0.8396]], "relaxed_in": "r²SCAN+rVV10", "starting_structure": "a guess, made by putting other elements into another crystal's structure, and relaxing or resizing it with learned potentials"}, "ground_state": {"method": "r²SCAN+rVV10", "program": "dft", "energy_above_hull_meV_per_atom": 22, "magnetic_order": "none"}, "notes_on_the_results": {"notes": ["The bands are r²SCAN's, corrected by a fit to HSE06's own levels at 39 k-points. Near the edges the fit misses a point that is left out of it by about 5 meV, on average.", "The bands have a gap of 0.96 eV, against a gap of 0.69 eV in r²SCAN with spin–orbit coupling. HSE06 was made self-consistent on a thin k-mesh, which can widen a narrow gap by about 0.05 eV.", "Within 0.3 eV of their top, the valence bands have maxima at a point near k = (0.42, 0, −0.2) (2 valleys, in one spin–orbit branch), at a point near k = (0.42, 0, −0.2) (2 valleys, in one spin–orbit branch, 0.03 eV lower), at a point near k = (0, 0, 0.12) (2 valleys, 0.08 eV lower), at a point near k = (0.15, 0, −0.57) (2 valleys, in one spin–orbit branch, 0.23 eV lower) and further off at other points. Here k is in the reciprocal axes of the conventional cell. Valleys with a barrier of under 15 meV between them count as one. Where the coupling parts the spins, a valley that is named for a point may lie beside it. Where two bands cross, the interpolation can make the crossing look like a valley.", "The sums count the calculated bands' states within 1.2 eV of the band edges, with BoltzTraP2's limit on the Fermi function's argument (fd._FD_XMAX) set to 60. For the second set, our script finds the mean squared velocity at each energy in bins of 0.005 meV, on up to eight randomly shifted k-meshes.", "BoltzTraP2 interpolated the bands from 1,209 k-points that symmetry leaves distinct, and misses further points near the edges by about 1 meV. The crystal's lattice planes lie up to 10.2 Å apart, so each k-point near a band edge was put on a line of 12 across the zone, at right angles to those planes. As a check, the sums were repeated with lines of half as many, and with a Fourier series that is smoother from one line to the next, each time with other random shifts. That changes the given tables of Seebeck coefficients and conductivities by 5% or less, with a coefficient's size taken as at least 86 μV/K and at most 500.", "The undoped crystal's own electrons and holes change the coefficient by 10 μV/K or more up to 10¹⁸ per cm³ at 900 K, and the second set's often at heavier doping and lower temperature too. Those values hang on the gap, and on giving electrons and holes the same relaxation time.", "The undoped values hang on the gap, and the coefficient above all on the assumption that electrons and holes have the same relaxation time. At 600 K they hold only for a perfect crystal, since a real one's defects can outnumber so few carriers. At 300 K so few carriers cross the gap that they aren't given.", "The remaining notes are on the crystal's structure and ground state.", "The crystal's structure is within 0.1 Å of space group Cmc2_1.", "Another structure of this formula, one from the Materials Project in space group C2/m, lies 11 meV per atom below the crystal."]}, "run_times": {"this_property": ["r²SCAN single point, 2 runs (12 atoms): 14 s (40 k-points) and 28 s (150 k-points) on 4 vCPUs (AMD EPYC).", "r²SCAN single point with band energies (12 atoms, 40 k-points, bands at 89 k-points): 11 s on 16 vCPUs (AMD EPYC).", "r²SCAN single point with band energies, 2 runs (12 atoms, 40 k-points): 19 s (bands at 21 k-points) and 20 s (bands at 27 k-points) on 4 vCPUs (AMD EPYC).", "r²SCAN+SOC single point with band energies, 7 runs (12 atoms, 40 k-points): from 13 s (bands at 9 k-points) to 48 s (bands at 103 k-points) on 16 vCPUs (AMD EPYC), summing to 3.8 min.", "Gaussian-process model of a hybrid's correction to the bands, 3 runs: 4 to 5 s each on 4 vCPUs, summing to 13 s.", "HSE06+SOC single point with band energies, 2 runs (12 atoms, 20 k-points, light settings): 2.8 min (bands at 12 k-points) and 4.2 min (bands at 18 k-points) on 16 vCPUs (AMD EPYC).", "r²SCAN+SOC single point with band energies, 6 runs (12 atoms, 40 k-points): from 93 s to 3.9 min (both of those: bands at 132 k-points) on 16 vCPUs (Intel Xeon), summing to 16 min.", "BoltzTraP2, band interpolation and Boltzmann transport, 3 runs (12 atoms, 18 bands): from 26 s to 31 s (both of those: 1,209 irreducible k-points) on 4 vCPUs (AMD EPYC), summing to 83 s.", "BoltzTraP2, band interpolation and search for valleys (12 atoms, 18 bands, 427 irreducible k-points): 5 s on 4 vCPUs (AMD EPYC).", "Together these used 7.3 vCPU-hours."]}}